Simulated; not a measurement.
{"formula": "MgP4O11", "space_group": "P2_1/c", "property": "band gap under pressure", "method": {"name": "r²SCAN, from cells of slightly less and more volume with the shape and atoms relaxed, at 0 K", "program": "dft", "known_error": "In our tests of r²SCAN on nine mostly stiff crystals without moments, the gap's dE/d ln V was on average 1.0 eV from the measured one and its dE/dP 7 meV per GPa, though a soft crystal's error per GPa can be many times that."}, "notes": ["The remaining notes are on the crystal's structure and ground state.", "The gap in r²SCAN is typically 20 to 30% too narrow, by our tests."], "values": {"gap_slope_with_pressure_meV_per_GPa": 57.5, "gap_slope_with_log_volume_eV": -2.42, "least_direct_gap_slope_with_log_volume_eV": -2.68, "hydrostatic_bulk_modulus_GPa": 42.0}, "structure": {"cell": {"a": 5.367, "b": 22.275, "c": 7.466, "beta": 110.93}, "sites": [["Mg", "4e", 0.0012, 0.114, 0.1343], ["P", "4e", 0.306, 0.5712, 0.8062], ["P", "4e", 0.3296, 0.1788, 0.5565], ["P", "4e", 0.3962, 0.5358, 0.2013], ["P", "4e", 0.4018, 0.1947, 0.9704], ["O", "4e", 0.0749, 0.5741, 0.6291], ["O", "4e", 0.095, 0.1559, 0.4023], ["O", "4e", 0.1946, 0.1811, 0.0504], ["O", "4e", 0.2101, 0.5467, 0.3011], ["O", "4e", 0.2281, 0.5448, 0.9723], ["O", "4e", 0.2599, 0.1941, 0.737], ["O", "4e", 0.344, 0.6624, 0.4775], ["O", "4e", 0.3442, 0.066, 0.2529], ["O", "4e", 0.4211, 0.6357, 0.8775], ["O", "4e", 0.4425, 0.0367, 0.7013], ["O", "4e", 0.4714, 0.2343, 0.5058]], "relaxed_in": "r²SCAN", "starting_structure": "a measured one from the Crystallography Open Database"}, "ground_state": {"method": "r²SCAN", "program": "dft", "energy_above_hull_meV_per_atom": 0, "band_gap_eV": 6.12, "magnetic_order": "none"}, "notes_on_the_results": {"notes": ["With 2% less and more volume (steps of 0.02 in ln V), and the shape and atoms relaxed, the pressure changes by +0.86 and −0.82 GPa, which is a bulk modulus of 42.0 GPa. Each 1% of volume changes a by 0.59%, b by 0.20% and c by 0.32%, and the angles too.", "The r²SCAN gap changes by +49 meV when squeezed and by −48 meV when stretched, so dE/d ln V is −2.42 eV and dE/dP is 57.5 meV per GPa.", "The least direct gap changes by +55 meV when squeezed and by −53 meV when stretched, so its dE/d ln V is −2.68 eV and its dE/dP is 63.7 meV per GPa."]}, "run_times": {"this_property": ["r²SCAN relaxation in a fixed cell, 7 runs (64 atoms, 48 k-points): from 42 s (2 steps) to 2.0 min (6 steps) on 16 vCPUs (AMD EPYC), summing to 9.2 min.", "r²SCAN single point with band energies, 3 runs (64 atoms, 15 k-points): from 23 s (bands at 28 k-points) to 30 s (bands at 43 k-points) on 16 vCPUs (AMD EPYC), summing to 82 s.", "Together these used 2.8 vCPU-hours."]}}